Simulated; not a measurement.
{"fragment": "NH", "formula": "HN", "face": "C54-TiSi₂(131)", "about": "Part of a network of reactions for the thermal atomic layer deposition of TiSi2 on itself. The slab was cut from the crystal at rev-vdW-DF2's lattice (a = 4.805, b = 8.267, c = 8.541 Å), and is 7.5 Å thick, with its lowest 50% of atoms held and Si and Ti outermost. In rev-vdW-DF2 its surface energy is 10% above that of the lowest face that was tried, (111), at chemical potentials midway between those of the film's equilibria with its two neighbouring solids. In rev-vdW-DF2's tests of this slab with Cl, CO and an adatom, a finer k-mesh than the energies' moved an energy of adsorption by up to 0.01 eV (0.8%), a wider cell (where the site was the same) by 0.008 eV (0.5%), and more held layers by 0.01 eV (0.7%), where the percentages are of those energies' mean size. By rev-vdW-DF2's static energies this ending would take up more Si even at the film's Si-poor limit, so a lone fragment here binds to a face that would probably be partly covered. The film is taken to be this form of the crystal, though it may grow in another, or be amorphous.", "method": "Plane-wave PAW DFT. rev-vdW-DF2 made the structures and vibrations, from starts that learned potentials proposed, and r²SCAN+rVV10, optB88-vdW and RPBE are single points on those structures. optB88-vdW is close kin to rev-vdW-DF2, so their agreement shows little, and RPBE has no dispersion, so it binds large fragments too weakly. A star marks what is adsorbed. Each fragment is alone in its cell on a clean face, where a film that grows is crowded and rough. Energies are electronic, with no zero-point energy unless they say so. The slab is Ti24Si48, with its lowest 36 atoms held, in a cell of 1.11 nm² by 22.5 Å, with a dipole correction. Its k-mesh is 2×2 shifted for structures and 3×3 shifted for energies, which are extrapolated from a Gaussian smearing of 0.2 eV. Each energy had a search for lower electronic states. rev-vdW-DF2's also tested for a magnet, and the other methods have spin only where it found one. Free molecules and solids were relaxed in rev-vdW-DF2 too, in cells and meshes of their own, and each method has one cutoff for them and the slab. Atoms count as bonded within 1.22 times the sum of their covalent radii plus 0.1 Å, and hollows of different stacking aren't told apart. Wavenumbers are with the slab held still, so by the reduced mass the stretch of a bond to one of its atoms is too low, by up to about half where that atom is much the lighter.", "search": "The learned potential PET-MAD relaxed 32 starts, which were made by docking it at random sites. It then tried 16 changes to the lowest. Another learned potential relaxed 48 more starts. DFT relaxed 2 of the proposed structures.", "known_errors": ["Against 9 binding energies of H, O and small molecules on Ru, Rh and Ir, derived from measurements, the mean absolute error was 0.33 eV (29% of the mean size) in rev-vdW-DF2, 0.49 (43%) in r²SCAN+rVV10, 0.33 (29%) in optB88-vdW and 0.29 (25%) in RPBE. In rev-vdW-DF2, all of them were too strong. RPBE's error is mostly that of NH₃ and two alkanes, which it binds too weakly or not at all. In rev-vdW-DF2, 7 differences between them of over 0.2 eV (0.61 on average) were 25% off, and 100% had the right sign. So rev-vdW-DF2 missed our pass mark (0.2 eV and 25%, with differences under 50% off and 85% right in sign). Trends between faces are barely tested. No measured case had a halogen, a precursor or a large ligand, or was on Mo or a compound.", "A random 75 early fragments were searched again, about three times as hard and from another seed. In rev-vdW-DF2 that found a state over 0.1 eV lower (3% of a mean formation energy) in 6 of them, by at most 0.8 eV. The larger ones among them had had about 50 to 65 starts on PET-MAD, where later ones have 112."], "formation_energy_eV": {"reaction": "NH3(g) → NH* + H2(g)", "rev-vdW-DF2": -1.26, "r²SCAN+rVV10": -1.32, "optB88-vdW": -1.33, "RPBE": -0.79, "range": "0.54 eV, 46% of their mean size (0.07 eV without RPBE)", "signs": "agree"}, "in_rev-vdW-DF2": {"bonded": "N to 1 Si and 2 Ti", "bonds_to_the_slab_Å": {"N1–Si(s)": [1.77], "N1–Ti(s)": [2.11, 2.12]}, "own_bonds_Å": {"N1–H2": 1.02}, "bader_charge_e": -1.34, "bader_charges_e": {"N1": -1.72, "H2": 0.38}, "work_function_eV": {"clean": 4.38, "with_it": 4.13}, "d_band_centre_of_the_bonded_atoms_when_clean_eV": 1.09, "largest_move_of_a_slab_atom_Å": 0.18, "wavenumbers_cm-1": "325 392 590 595 780 3396", "poses_and_their_eV_above_it_on_the_structures_mesh": [["N to 1 Si and 2 Ti", 0.0], ["N to 2 Si and 1 Ti", 0.23]], "structure_Å": "N1 0.00 0.00 0.95; H2 0.06 -0.21 1.95; Ti(s) -0.37 -1.44 -0.55; Ti(s) -1.25 1.40 -0.04; Si(s) 1.39 0.46 -0.04"}, "run_times": ["a search for a fragment's poses with the learned potential PET-MAD (74 atoms): 98 s on 16 vCPUs (AMD EPYC).", "relaxations with a learned potential, and not DFT (74 atoms): 4 s on one shared H100.", "rev-vdW-DF2 relaxation of a slab, 3 runs (72 to 74 atoms): 31 to 135 s each on 16 vCPUs (AMD EPYC, Intel Xeon).", "rev-vdW-DF2 single point on a slab, with a search for lower electronic states, 3 runs (72 to 74 atoms): 17 to 298 s each on 16 vCPUs (AMD EPYC, Intel Xeon).", "r²SCAN+rVV10 single point on a slab, with a search for lower electronic states, 2 runs (72 to 74 atoms): 97 to 177 s each on 16 vCPUs (AMD EPYC, Intel Xeon).", "optB88-vdW single point on a slab, with a search for lower electronic states, 2 runs (72 to 74 atoms): 41 to 62 s each on 16 vCPUs (AMD EPYC, Intel Xeon).", "RPBE single point on a slab, with a search for lower electronic states, 2 runs (72 to 74 atoms): 27 to 38 s each on 16 vCPUs (AMD EPYC, Intel Xeon).", "rev-vdW-DF2 force constants of an adsorbate by finite differences in the DFT code (74 atoms): 129 s on 16 vCPUs (AMD EPYC)."]}